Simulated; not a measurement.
{"formula": "CdMnO3", "space_group": "R-3", "property": "refractive index and optical absorption", "method": {"name": "r²SCAN+U by independent particles, moved to HSE06's gap, without excitons, local fields, phonons or spin–orbit coupling", "program": "dft", "known_error": "We have no test on magnets, and in our tests on 54 other crystals with direct gaps over 1.2 eV, it missed the refractive index measured below the gap by 3% on average."}, "notes": ["In a magnet one shift for all transitions is crude, and those within an ion's own shell, which colour many such crystals, are missing.", "The onsets share the error of HSE06's gap. In our tests on 44 magnetic insulators of 3d metals, HSE06 missed the measured gap, mostly an edge of absorption, by 0.7 eV on average, and was usually too wide.", "Coordinates of k are in the reciprocal axes of the conventional cell.", "The remaining notes are on the crystal's structure and ground state.", "In our tests on oxides, the gap in r²SCAN with a U missed measured ones by 0.5 eV on average, and was about as often too wide as too narrow.", "r²SCAN+U can choose the wrong magnetic order, or give one to a crystal that really has none."], "structure": {"cell": {"a": 5.118, "c": 14.913}, "sites": [["Cd", "6c", 0, 0, 0.1341], ["Mn", "6c", 0, 0, 0.3387], ["O", "18f", 0.0112, 0.3912, 0.9286]], "relaxed_in": "r²SCAN+U (U = 1.7 eV on Mn)", "starting_structure": "a calculated one from the Open Quantum Materials Database"}, "values": {"refractive_index_at_long_wavelengths": 2.4, "electronic_permittivity": 5.75, "refractive_index_at_589_nm": 2.55, "refractive_index_at_589_nm_by_polarisation": {"across c": 2.58, "along c": 2.49}, "birefringence_at_long_wavelengths": 0.077, "birefringence_at_589_nm": 0.093, "abbe_number": 11, "onset_of_direct_absorption_at_1_per_μm_eV": 3.16, "onset_above_band_gap_eV": 0.1, "onset_of_direct_absorption_at_10_per_μm_eV": 3.3, "direct_absorption_at_589_nm_per_μm": 0, "efficiency_of_an_ideal_solar_cell_0.5_μm_thick_by_direct_absorption_percent": 2.9}, "ground_state": {"method": "r²SCAN+U", "program": "dft", "energy_above_hull_meV_per_atom": 20, "magnetic_order": "ferromagnetic"}, "notes_on_the_results": {"notes": ["Every transition is moved up by 1.13 eV, which makes the least direct gap 3.15 eV, as in HSE06. The band gap in HSE06 is 3.06 eV, and without phonons nothing is absorbed between the two.", "The transition across r²SCAN+U's least direct gap, at a point near k = (0.24, 0.33, 0.96), is weak: its Kane energy 2|p|²/m is 0.23 eV, as a mean over polarisations (0.33 across c and 0.03 along c). The first transition at that point whose mean Kane energy is 1 eV or more lies 1.97 eV higher.", "The polarisations' onsets lie close together: their spread, from where one reaches 1 per μm to where all do, is 0.06 eV.", "Up to 10 eV, the mean ε₂, smoothed by 0.1 eV, has a peak of 8.8 at 5.4 eV.", "Sunlight (AM1.5G) offers 1.5 mA/cm² above the band gap of 3.06 eV, of which a film 500 nm thick on a mirror, with no reflection at its front, absorbs 1.2 by direct transitions. With only the radiative loss of a perfect absorber with that gap, a film's efficiency would be 2.9%."]}, "run_times": {"this_property": ["HSE06 single point with band energies (10 atoms, 4×4×4 k-mesh, bands at 3 k-points, spin-polarised): 30 s on 16 vCPUs (Intel Xeon).", "r²SCAN+U single point with independent-particle optics (10 atoms, 8×8×8 k-mesh, 93 bands, k·p interpolation between the k-points, spin-polarised): 50 s on 16 vCPUs (Intel Xeon).", "r²SCAN+U single point with independent-particle optics (10 atoms, 8×8×8 k-mesh, 1 k-point for the optics, 25 empty bands, spin-polarised): 30 s on 16 vCPUs (Intel Xeon).", "Together these used 29 vCPU-minutes."]}}